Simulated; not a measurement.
{"formula": "Sc3Sb2Te", "space_group": "Immm", "property": "electric field gradients and quadrupole couplings", "method": {"name": "r²SCAN+rVV10", "program": "dft", "known_error": "In our tests on 74 crystals, 83 quadrupole couplings of various elements lay typically 10% from the measured ones, and within 25% four times in five, though small ones can be far off."}, "notes": ["The gradients are for atoms at rest. Vzz is the tensor's principal value of largest size. A coupling is the size of eQVzz/h, for the isotope's tabulated quadrupole moment Q (Stone, IAEA, INDC(NDS)-0833, 2021). A site's number counts its element's sites in the structure's order.", "Spin–orbit coupling is left out, which can move the gradients at and beside Sb and Te. In our tests it moved some heavy elements' by next to nothing, and Bi's in Bi₂Se₃ by over half."], "caution": "Some of these results are doubtful; see the notes after them.", "structure": {"cell": {"a": 4.144, "b": 5.854, "c": 12.445}, "sites": [["Sc", "2a", 0, 0, 0], ["Sc", "4i", 0, 0, 0.3267], ["Sb", "4j", 0.5, 0, 0.1648], ["Te", "2d", 0.5, 0, 0.5]], "relaxed_in": "r²SCAN+rVV10", "starting_structure": "a calculated one from the Alexandria database"}, "values": {"sites": {"Sc1": {"Vzz_1e21_V_per_m2": 1.9, "asymmetry": 0.06, "isotope": "45Sc", "quadrupole_coupling_size_MHz": 10.1, "highest_NQR_line_MHz": 2.17}, "Sc2": {"Vzz_1e21_V_per_m2": -0.97, "asymmetry": 0.22, "isotope": "45Sc", "quadrupole_coupling_size_MHz": 5.18, "highest_NQR_line_MHz": 1.11}, "Sb": {"Vzz_1e21_V_per_m2": 1.03, "asymmetry": 0.5, "Vzz_axis": "along b (towards a neighbouring Sc)", "isotope": "121Sb", "quadrupole_coupling_size_MHz": 13.5, "highest_NQR_line_MHz": 3.89}, "Te": {"Vzz_1e21_V_per_m2": -2.29, "asymmetry": 0.11}}}, "ground_state": {"method": "r²SCAN+rVV10", "program": "dft", "energy_above_hull_meV_per_atom": 14, "magnetic_order": "none"}, "notes_on_the_results": {"notes": ["By Löwdin's projections, Sb's p orbital along the axis of Vzz holds 1.37 electrons, and the two across it 1.37 each on average. These counts move charge from anions to cations, so they compare only between sites with like neighbours, and to about 0.03 electron. In our tests an imbalance of under 0.2 electron followed the gradient poorly.", "At Sc1, Sc2 and Te, a coarser mesh of k-points may change the gradient by up to a quarter, or by 0.04 × 10²¹ V/m² where it is small.", "The remaining notes are on the crystal's structure and ground state.", "The crystal lies 14 meV per atom above another structure of this formula, one built by analogy with a form of Sc₃P₂Te, in space group P6_3/mmc."]}, "run_times": {"this_property": ["r²SCAN+rVV10 single point with electric field gradients, 2 runs (6 atoms): 10 s (1,125 k-points) and 13 s (2,880 k-points) on 16 vCPUs (AMD EPYC).", "r²SCAN+rVV10 single point (6 atoms, 576 k-points): 22 s on 4 vCPUs (AMD EPYC).", "Together these used 7.6 vCPU-minutes."]}}